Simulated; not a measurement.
{"formula": "MnSn2Br6", "space_group": "C2/m", "property": "band gap", "method": {"name": "HSE06, without phonons or spin–orbit coupling, but for the values that name the coupling", "program": "dft", "known_error": "We have no test on such magnets, and in our tests on 44 magnetic insulators of 3d metals HSE06 missed the measured gap by 0.7 eV on average."}, "notes": ["Whether the gap is direct is judged in the zone of the magnetic cell, which is twice as large as the crystal's primitive cell and folds its bands.", "Excitations within a partly filled d shell can absorb light far below this gap.", "That is with the moments along c, and is only an estimate, since a magnet's band edges may be other states in the two methods.", "The remaining notes are on the crystal's structure and ground state.", "r²SCAN+U+rVV10 can choose the wrong magnetic order, or give one to a crystal that really has none."], "caution": "The crystal's structure or ground state is in some doubt; see the notes after the results.", "values": {"band_gap_eV": 3.26, "gap_type": "indirect", "least_direct_gap_eV": 3.3, "band_gap_with_spin_orbit_eV": 3.2, "sizes_of_the_largest_moments_within_atomic_spheres_μB": {"Mn": 4.54}}, "structure": {"cell": {"a": 14.825, "b": 4.095, "c": 8.746, "beta": 88.59}, "sites": [["Mn", "2a", 0, 0, 0], ["Sn", "4i", 0.3817, 0, 0.6286], ["Br", "4i", -0.0354, 0, 0.2959], ["Br", "4i", 0.2472, 0, 0.3183], ["Br", "4i", 0.3793, 0, 0.9526]], "relaxed_in": "r²SCAN+U+rVV10 (U = 1.7 eV on Mn)", "starting_structure": "a calculated one from the Alexandria database"}, "ground_state": {"method": "r²SCAN+U+rVV10", "program": "dft", "energy_above_hull_meV_per_atom": 12, "band_gap_eV": 2.82, "band_gap_with_spin_orbit_eV": 2.75, "magnetic_order": "antiferromagnetic"}, "notes_on_the_results": {"notes": ["The gap with spin–orbit coupling is HSE06's, less the 0.06 eV that the coupling takes from the gap in r²SCAN+U+rVV10 on this structure.", "The remaining notes are on the crystal's structure and ground state.", "The crystal's relaxation moved far from the starting structure."]}, "run_times": {"this_property": ["HSE06 single point with band energies (18 atoms, 24 k-points, bands at 5 k-points, spin-polarised): 25 s on 32 vCPUs (AMD EPYC).", "PBEsol+U single point (18 atoms, 5 k-points, spin-polarised): 7 s on 4 vCPUs (Intel Xeon).", "HSE06 single point (18 atoms, 24 k-points, spin-polarised): 31 s on 32 vCPUs (Intel Xeon).", "Together these used 30 vCPU-minutes."]}}